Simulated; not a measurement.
{"formula": "CuMn2InSe4", "space_group": "I-42m", "property": "effective masses", "method": {"name": "r²SCAN+rVV10 without spin–orbit coupling or phonons, as the bare bands' conductivity masses, averaged over each edge's carriers at 300 K", "program": "The DFT code and BoltzTraP2 26.3.1", "known_error": "We have no test on magnets, whose masses depend strongly on the functional."}, "notes": ["A carrier's mass is the harmonic mean over directions.", "The distance to the next band is the least at one k-point, among the states within 0.1 eV of the edge.", "Spin–orbit coupling on its heavy atoms can change the masses markedly.", "The moments are held in their order, which a real crystal may have lost at 300 K. Another order, even of nearly the same energy, can halve or double a heavy mass.", "The remaining notes are on the crystal's structure and ground state.", "Without a U, the gap in r²SCAN+rVV10 of a compound with moments on an open d shell can be several times too narrow.", "r²SCAN+rVV10 can choose the wrong magnetic order, or give one to a crystal that really has none."], "structure": {"cell": {"a": 5.783, "c": 11.627}, "sites": [["Cu", "2a", 0, 0, 0], ["Mn", "4d", 0, 0.5, 0.25], ["In", "2b", 0, 0, 0.5], ["Se", "8i", 0.2359, 0.2359, 0.1246]], "relaxed_in": "r²SCAN+rVV10", "starting_structure": "a calculated one from the Alexandria database"}, "values": {"electron_mass_mₑ": 0.26, "electron_masses_by_direction_mₑ": {"in the ab plane": 0.24, "along c": 0.33}, "electron_density_of_states_mass_mₑ": 0.25, "effective_density_of_conduction_states_at_300_K_per_cm3": 3.1e+18, "conduction_bottom_at": "Γ", "distance_to_the_next_conduction_band_of_its_spin_eV": 0.98, "hole_mass_mₑ": 2.7, "hole_masses_by_direction_mₑ": {"in the ab plane": 2.5, "along c": 3.0}, "hole_density_of_states_mass_mₑ": 6.4, "effective_density_of_valence_states_at_300_K_per_cm3": 4.1e+20, "valence_top_at": "Γ", "distance_to_the_next_valence_band_of_its_spin_eV": 0.0}, "ground_state": {"method": "r²SCAN+rVV10", "program": "dft", "energy_above_hull_meV_per_atom": 17, "magnetic_order": "antiferromagnetic"}, "run_times": {"this_property": ["r²SCAN+rVV10 single point with band energies, 6 runs (8 atoms, 200 k-points, spin-polarised): from 17 s (bands at 39 k-points) to 44 s (bands at 320 k-points) on 16 vCPUs (AMD EPYC), summing to 3.1 min.", "r²SCAN+rVV10 single point with band energies (8 atoms, 200 k-points, bands at 1 k-point, spin-polarised): 27 s on 4 vCPUs (AMD EPYC).", "BoltzTraP2, band interpolation and Boltzmann transport (8 atoms, 8 bands, 612 irreducible k-points): 27 s on 4 vCPUs (AMD EPYC).", "Together these used 53 vCPU-minutes."]}}